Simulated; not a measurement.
{"series": "CH3N(C)CH2* → CH3NC* + CH2*, on the clean faces of conductors", "what_changes": "the face", "about": "These values are gathered from the members' own records, and the series may have further members that aren't given here. A pair of members is compared in the methods that have both. The methods disagree on it if two put it in opposite orders, each by more than any stated margin, and it's otherwise too close to tell if one is within that margin. Signs are counted likewise. A percentage is null where the mean size is within the margin. Agreement between methods doesn't show that they're right.", "quantities": [{"quantity": "the reaction's energy, in eV", "methods_and_checks": ["Plane-wave PAW DFT. rev-vdW-DF2 made the structures and vibrations, from starts that learned potentials proposed, and r²SCAN+rVV10, optB88-vdW and RPBE are single points on those structures. optB88-vdW is close kin to rev-vdW-DF2, so their agreement shows little, and RPBE has no dispersion, so it binds large fragments too weakly. A star marks what is adsorbed. Each fragment is alone in its cell on a clean face, where a film that grows is crowded and rough. Energies are electronic, with no zero-point energy unless they say so. Against 9 binding energies of H, O and small molecules on Ru, Rh and Ir, derived from measurements, the mean absolute error was 0.33 eV (29% of the mean size) in rev-vdW-DF2, 0.49 (43%) in r²SCAN+rVV10, 0.33 (29%) in optB88-vdW and 0.29 (25%) in RPBE. In rev-vdW-DF2, all of them were too strong. RPBE's error is mostly that of NH₃ and two alkanes, which it binds too weakly or not at all. In rev-vdW-DF2, 7 differences between them of over 0.2 eV (0.61 on average) were 25% off, and 100% had the right sign. So rev-vdW-DF2 missed our pass mark (0.2 eV and 25%, with differences under 50% off and 85% right in sign). Trends between faces are barely tested. No measured case had a halogen, a precursor or a large ligand, or was on Mo or a compound."], "members": [{"member": "CoAl(110)", "rev-vdW-DF2": -0.28, "r²SCAN+rVV10": -0.55, "optB88-vdW": -0.22, "RPBE": -0.17}, {"member": "Cu(111)", "rev-vdW-DF2": 0.03, "r²SCAN+rVV10": -0.2, "optB88-vdW": 0.05, "RPBE": 0.05}, {"member": "Ir(111)", "rev-vdW-DF2": 0.14, "r²SCAN+rVV10": 0.16, "optB88-vdW": 0.01, "RPBE": -0.37}, {"member": "Mo(110)", "rev-vdW-DF2": -0.9, "r²SCAN+rVV10": -1.07, "optB88-vdW": -0.89, "RPBE": -0.89}], "agreement": {"margin": 0.05, "all methods but RPBE": {"on_each_member's_sign": {"agree": 2, "disagree": 0, "too_close_to_tell": 2}, "on_each_pair's_order": {"agree": 5, "disagree": 0, "too_close_to_tell": 1}}, "all methods": {"on_each_member's_sign": {"agree": 2, "disagree": 1, "too_close_to_tell": 1}, "on_each_pair's_order": {"agree": 4, "disagree": 2}}, "r²SCAN+rVV10 against rev-vdW-DF2": {"on_each_member's_sign": {"agree": 3, "disagree": 0, "too_close_to_tell": 1}, "on_each_pair's_order": {"agree": 6, "disagree": 0}, "mean_difference": -0.163, "mean_absolute_difference_as_percent_of_the_mean_size": 51.1, "mean_absolute_difference_in_changes_between_members_as_percent_of_their_mean_size": 27.1}, "optB88-vdW against rev-vdW-DF2": {"on_each_member's_sign": {"agree": 2, "disagree": 0, "too_close_to_tell": 2}, "on_each_pair's_order": {"agree": 5, "disagree": 0, "too_close_to_tell": 1}, "mean_difference": -0.01, "mean_absolute_difference_as_percent_of_the_mean_size": 16.3, "mean_absolute_difference_in_changes_between_members_as_percent_of_their_mean_size": 16.9}, "RPBE against rev-vdW-DF2": {"on_each_member's_sign": {"agree": 2, "disagree": 1, "too_close_to_tell": 1}, "on_each_pair's_order": {"agree": 4, "disagree": 2}, "mean_difference": -0.0925, "mean_absolute_difference_as_percent_of_the_mean_size": 48.1, "mean_absolute_difference_in_changes_between_members_as_percent_of_their_mean_size": 54.5}}}, {"quantity": "the barrier, as the rise from the reactants to the highest of them, the top and the products, in eV", "methods_and_checks": ["Plane-wave PAW DFT. rev-vdW-DF2 made the structures and vibrations, from starts that learned potentials proposed, and r²SCAN+rVV10, optB88-vdW and RPBE are single points on those structures. optB88-vdW is close kin to rev-vdW-DF2, so their agreement shows little, and RPBE has no dispersion, so it binds large fragments too weakly. A star marks what is adsorbed. Each fragment is alone in its cell on a clean face, where a film that grows is crowded and rough. Energies are electronic, with no zero-point energy unless they say so. Against 15 barriers of small molecules on Ru, Rh, Ir and NiAl, derived from measurements (three are those of functionals that match molecular beams, one of them RPBE), the mean absolute error was 0.41 eV (46% of the mean size) in rev-vdW-DF2, 0.50 (55%) in r²SCAN+rVV10, 0.35 (39%) in optB88-vdW and 0.16 (18%) in RPBE. On average rev-vdW-DF2 put the 7 from the gas 0.56 eV (77%) too low, the 5 splittings on the surface 0.29 eV (31%) too low and the 3 recombinations 0.28 eV (22%) too high. In rev-vdW-DF2, 29 differences between them of over 0.2 eV (0.87 on average) were 58% off, and 86% had the right sign. So rev-vdW-DF2 missed our pass mark (0.2 eV and 25%, with differences under 50% off and 85% right in sign). RPBE met it. Trends between faces are barely tested. No measured case had a halogen, a precursor or a large ligand, or was on Mo or a silicide."], "members": [{"member": "CoAl(110)", "note": "The top has a moment, but r²SCAN+rVV10 would make the whole slab a magnet. So that method ran without spin, and its energy includes rev-vdW-DF2's change with spin, of -0.01 eV. The top had the program's warning on its electronic state: unconfirmed state.", "rev-vdW-DF2": 0.94, "r²SCAN+rVV10": 0.94, "optB88-vdW": 0.93, "RPBE": 0.96}, {"member": "Cu(111)", "note": "The top has a second imaginary mode, of 87i cm⁻¹, so a lower structure may lie near.", "rev-vdW-DF2": 1.1, "r²SCAN+rVV10": 0.9, "optB88-vdW": 1.13, "RPBE": 1.37}, {"member": "Ir(111)", "rev-vdW-DF2": 0.86, "r²SCAN+rVV10": 0.89, "optB88-vdW": 0.78, "RPBE": 0.75}, {"member": "Mo(110)", "rev-vdW-DF2": 0.59, "r²SCAN+rVV10": 0.63, "optB88-vdW": 0.59, "RPBE": 0.6}], "agreement": {"margin": 0.05, "all methods but RPBE": {"on_each_member's_sign": {"agree": 4, "disagree": 0}, "on_each_pair's_order": {"agree": 3, "disagree": 0, "too_close_to_tell": 3}}, "all methods": {"on_each_member's_sign": {"agree": 4, "disagree": 0}, "on_each_pair's_order": {"agree": 3, "disagree": 0, "too_close_to_tell": 3}}, "r²SCAN+rVV10 against rev-vdW-DF2": {"on_each_member's_sign": {"agree": 4, "disagree": 0}, "on_each_pair's_order": {"agree": 3, "disagree": 0, "too_close_to_tell": 3}, "mean_difference": -0.0325, "mean_absolute_difference_as_percent_of_the_mean_size": 7.7, "mean_absolute_difference_in_changes_between_members_as_percent_of_their_mean_size": 46.6}, "optB88-vdW against rev-vdW-DF2": {"on_each_member's_sign": {"agree": 4, "disagree": 0}, "on_each_pair's_order": {"agree": 6, "disagree": 0}, "mean_difference": -0.015, "mean_absolute_difference_as_percent_of_the_mean_size": 3.4, "mean_absolute_difference_in_changes_between_members_as_percent_of_their_mean_size": 21.1}, "RPBE against rev-vdW-DF2": {"on_each_member's_sign": {"agree": 4, "disagree": 0}, "on_each_pair's_order": {"agree": 6, "disagree": 0}, "mean_difference": 0.0475, "mean_absolute_difference_as_percent_of_the_mean_size": 11.7, "mean_absolute_difference_in_changes_between_members_as_percent_of_their_mean_size": 71.4}}}]}